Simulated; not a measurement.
{"formula": "KGe3TaO9", "space_group": "P-6c2", "property": "electronic permittivity and Born charges", "method": {"name": "HSE06 perturbation theory, with the ions held, on the structure from r²SCAN", "program": "dft", "known_error": "In our tests of HSE06 on 19 crystals without moments, the electronic permittivity was typically 2% from the measured one, and at worst 35% too low."}, "notes": ["The indices and the reflectance, at normal incidence, hold well below the gap and above the vibrations, and the polarisability is by Clausius and Mossotti's relation. A single permittivity is a mean over directions, and the single index and the reflectance follow from the mean electronic permittivity. The principal indices are listed lowest first, and the birefringence is their spread.", "Tensors have x along a and y in the plane of a and b, and a Born tensor is that of the atom at its site's listed position, with a row for each direction of the field. An element's sites are numbered in the structure's order.", "The structure's stability wasn't tested in HSE06.", "The values leave out spin–orbit coupling.", "The remaining notes are on the crystal's structure and ground state.", "In a wide-gap oxide of Ti, V, Nb, Ta, Mo or W, the gap in r²SCAN is typically 0 to 15% below the measured edge of absorption, by our tests."], "structure": {"cell": {"a": 6.99, "c": 10.215}, "sites": [["K", "2a", 0, 0, 0], ["Ge", "6k", 0.4485, 0.0429, 0.25], ["Ta", "2c", "1/3", "2/3", 0], ["O", "6k", 0.4013, 0.2676, 0.25], ["O", "12l", 0.1066, 0.429, 0.1099]], "relaxed_in": "r²SCAN", "starting_structure": "a measured one from the Crystallography Open Database"}, "values": {"electronic_permittivity": 2.87, "refractive_index": 1.7, "principal_refractive_indices": [1.671, 1.671, 1.742], "birefringence": 0.071, "reflectance_below_the_gap": 0.067, "electronic_polarisability_Å3_per_formula_unit": 19.8, "electronic_permittivity_tensor": [[2.79, 0, 0], [0, 2.79, 0], [0, 0, 3.04]], "born_charges_e": [{"site": "K", "mean": 1.25, "tensor": [[1.35, 0, 0], [0, 1.35, 0], [0, 0, 1.05]]}, {"site": "Ge", "mean": 3.58, "tensor": [[2.83, -0.26, 0], [0.39, 4.27, 0], [0, 0, 3.65]]}, {"site": "Ta", "mean": 6.44, "tensor": [[5.75, 0, 0], [0, 5.75, 0], [0, 0, 7.83]]}, {"site": "O1", "mean": -1.79, "tensor": [[-1.44, 0.75, 0], [0.45, -2.83, 0], [0, 0, -1.1]]}, {"site": "O2", "mean": -2.18, "tensor": [[-1.8, -0.73, 0.94], [-0.68, -1.98, 0.82], [1.03, 1.1, -2.76]]}]}, "ground_state": {"method": "r²SCAN", "program": "dft", "energy_above_hull_meV_per_atom": 12, "magnetic_order": "none"}, "run_times": {"this_property": ["HSE06 single point (28 atoms, 18 k-points): 25 s on 16 vCPUs (AMD EPYC).", "HSE06 DFPT permittivity and Born charges with their ground state (28 atoms, 18 k-points, further k-points of its own for the field's response): 76 s on 32 vCPUs (AMD EPYC).", "Together these used 47 vCPU-minutes."]}}